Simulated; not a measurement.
{"formula": "AuIn2PuO8", "space_group": "C2/m", "property": "orbital make-up of the electronic states", "method": {"name": "r²SCAN+U (U = 1 eV on Pu), with Löwdin's projections of the states", "program": "dft", "known_error": "We haven't tested it with a U on an f shell, and without a U another choice of orbitals often changes a share by 10 to 60% of itself, and typically moves a centre by 0.1 eV, or by 0.3 for an early metal's d and 0.7 for a metal's p."}, "notes": ["The DFT code projects the states on free atoms' orbitals, made orthogonal by Löwdin's method, and our own script averages over energy, so counts and shares are approximate.", "A shell's centre is the mean energy of the middle 80% of its filled states, over all its element's atoms, and its marks are the means around their 10% and 90% points. Its count includes its share of the bonds, so a formally empty shell has one too.", "What a shell has below the lowest energy that is counted, as in the 2s bands of N, O and F, is left out, so its count can be short.", "Energies are from the valence-band top, and states are counted down to −12 eV, or −17 for In 5s. A shell may have gaps between its marks, so its centre is a mean and needn't be a level. Weight in a distant band can pull a mark far out, and the centre too.", "The U lowers the filled states of the shell that it acts on and raises the empty ones, so these figures depend on its size.", "In reality the 5f states of Pu are much changed by spin–orbit coupling and by correlation, which are left out, so their figures are only a rough guide.", "The shares of the highest filled and the lowest empty state are means over any states that are degenerate with them. Those within 0.3 eV can differ, since a flatter band nearby can outweigh that state.", "The rest of the states lies in shells that aren't named, such as most elements' outer s, or in no orbital, as between the atoms. Most metals' empty p shells aren't projected on, so their neighbours' counts and shares take in part of that weight.", "The d shell of Pu is wide enough to take in part of the neighbours' states, so its weight in the filled states can be too high.", "These states are calculated without spin–orbit coupling, which would split Au 5d and In 5p.", "The remaining notes are on the crystal's structure and ground state.", "r²SCAN+U can choose the wrong magnetic order, or give one to a crystal that really has none."], "caution": "The crystal's structure or ground state is in some doubt; see the notes after the results.", "values": {"filled_shells": {"Au 5d": {"electrons_per_atom": 8.7, "centre_eV": -3.55, "lower_mark_eV": -6.0, "upper_mark_eV": -0.7}, "In 5s": {"electrons_per_atom": 0.5, "centre_eV": -5.39, "lower_mark_eV": -8.8, "upper_mark_eV": -2.6}, "In 5p": {"electrons_per_atom": 0.7, "centre_eV": -3.65, "lower_mark_eV": -5.7, "upper_mark_eV": -1.2}, "Pu 6d": {"electrons_per_atom": 1.6, "centre_eV": -4.29, "lower_mark_eV": -5.9, "upper_mark_eV": -2.4}, "Pu 5f": {"electrons_per_atom": 4.7, "centre_eV": -2.66, "lower_mark_eV": -4.3, "upper_mark_eV": -1.4}, "O 2p": {"electrons_per_atom": 4.7, "centre_eV": -2.87, "lower_mark_eV": -5.5, "upper_mark_eV": -0.8}}, "shares_within_0.3_eV_of_the_valence_band_top_percent": {"O 2p": 73, "Au 5d": 23, "Pu 5f": 1, "In 5p": 1, "the rest": 2}, "shares_within_0.3_eV_of_the_conduction_band_bottom_percent": {"Pu 5f": 82, "O 2p": 11, "Au 5d": 2, "In 5s": 2, "In 5p": 1, "the rest": 3}, "shares_of_the_highest_filled_state_percent": {"O 2p": 78, "Au 5d": 20, "the rest": 1}, "shares_of_the_lowest_empty_state_percent": {"Pu 5f": 77, "O 2p": 8, "Au 5d": 8, "In 5s": 2, "the rest": 4}}, "structure": {"cell": {"a": 7.211, "b": 6.665, "c": 6.757, "beta": 97.12}, "sites": [["Au", "2a", 0, 0, 0], ["In", "4i", 0.4677, 0, 0.2383], ["Pu", "2c", 0, 0, 0.5], ["O", "4g", 0, 0.3009, 0], ["O", "4h", 0, 0.3034, 0.5], ["O", "4i", 0.1721, 0, 0.2525], ["O", "4i", 0.2121, 0, 0.6762]], "relaxed_in": "r²SCAN+U (U = 1 eV on Pu)", "starting_structure": "a calculated one from the Alexandria database"}, "ground_state": {"method": "r²SCAN+U", "program": "dft", "energy_above_hull_meV_per_atom": 125, "magnetic_order": "antiferromagnetic"}, "notes_on_the_results": {"notes": ["The remaining notes are on the crystal's structure and ground state.", "The ground state's moments on plutonium are the spins alone, without the orbital moments that spin–orbit coupling brings. The real moments on plutonium, and their order, may be quite different, or they may vanish.", "The electrons with a U may settle in several states, and this is the lowest that a search found in this cell."]}, "run_times": {"this_property": ["r²SCAN+U single point with density of states (24 atoms, 90 k-points, 648-point k-mesh for the density of states, spin-polarised): 3.0 min on 16 vCPUs (Intel Xeon)."]}}